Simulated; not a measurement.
{"formula": "ScSnTaO6", "space_group": "P4_2nm", "property": "elastic stiffness", "method": {"name": "r²SCAN, from the stresses under strains of about 1% with the atoms relaxed, at 0 K", "program": "dft", "known_error": "In our tests of r²SCAN on semiconductors and insulators without moments, the bulk modulus was typically 6% from the measured one (167 crystals), and the shear modulus 4%, mostly too high (57)."}, "notes": ["The constants are the independent ones, in Voigt's notation, with x along a and y in the plane of a and b.", "The first three moduli are a polycrystal's, as Hill's means of Reuss's and Voigt's bounds, and they give the sound speeds and the Debye temperature. The hydrostatic bulk modulus is a single crystal's, in the limit of zero pressure. The minimum conductivity is Cahill's estimate of what vibrations alone would carry in the same solid fully disordered, at high temperature, and isn't the crystal's.", "An elastically stable crystal can still have unstable vibrations.", "The values leave out spin–orbit coupling.", "The remaining notes are on the crystal's structure and ground state.", "In a wide-gap oxide of Ti, V, Nb, Ta, Mo or W, the gap in r²SCAN is typically 0 to 15% below the measured edge of absorption, by our tests."], "structure": {"cell": {"a": 4.769, "c": 9.457}, "sites": [["Sc", "2a", 0, 0, 0], ["Sn", "2a", 0, 0, 0.3318], ["Ta", "2a", 0, 0, 0.6678], ["O", "4c", 0.1896, 0.1896, 0.5038], ["O", "4c", 0.1945, 0.1945, 0.8228], ["O", "4c", 0.2036, 0.2036, 0.1693]], "relaxed_in": "r²SCAN", "starting_structure": "a calculated one from the Alexandria database"}, "values": {"bulk_modulus_GPa": 212, "shear_modulus_GPa": 102, "young_modulus_GPa": 263, "poisson_ratio": 0.29, "elastically_stable": true, "elastic_constants_GPa": {"C11": 269, "C12": 183, "C13": 146, "C33": 442, "C44": 99.7, "C66": 207}, "density_g_per_cm3": 6.8, "hydrostatic_bulk_modulus_GPa": 209, "bulk_modulus_bounds_GPa": [209, 214], "shear_modulus_bounds_GPa": [88.8, 115], "universal_anisotropy_index": 1.5, "bulk_over_shear_modulus": 2.08, "young_moduli_along_x_y_z_GPa": [139, 139, 348], "linear_compressibilities_along_x_y_z_per_TPa": [1.89, 1.89, 1.02], "longitudinal_sound_speed_km_per_s": 7.15, "transverse_sound_speed_km_per_s": 3.87, "mean_sound_speed_km_per_s": 4.32, "debye_temperature_K": 562, "minimum_lattice_thermal_conductivity_W_per_m_K": 1.6}, "ground_state": {"method": "r²SCAN", "program": "dft", "energy_above_hull_meV_per_atom": 36, "magnetic_order": "none"}, "run_times": {"this_property": ["r²SCAN relaxation in a fixed cell for the elastic constants, 5 runs (18 atoms, 100 k-points): from 10 s (3 steps) to 25 s (5 steps) on 16 vCPUs (AMD EPYC), summing to 92 s."]}}